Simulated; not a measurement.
{"fragment": "CH3O", "formula": "CH3O", "covered_by": "(CH3)3CN*, 5 in the cell, or 3.0 a nm²", "face": "Mo(321)", "about": "Part of a network of reactions for the thermal atomic layer deposition of Mo on itself. The slab was cut from the crystal at rev-vdW-DF2's lattice (a = 3.149 Å), and is 8.2 Å thick, with its lowest 45% of atoms held. It has narrow (110) terraces, between close-packed steps. In rev-vdW-DF2's tests of this slab with Cl, CO and an adatom, a finer k-mesh than the energies' moved an energy of adsorption by up to 0.02 eV (0.9%), a wider cell (where the site was the same) by 0.010 eV (0.5%), and more held layers by 0.007 eV (0.4%), where the percentages are of those energies' mean size.", "method": "Plane-wave PAW DFT in our DFT code. rev-vdW-DF2 made the structures and vibrations, from starts that learned potentials proposed, and r²SCAN+rVV10, optB88-vdW and RPBE are single points on those structures. optB88-vdW is close kin to rev-vdW-DF2, so their agreement shows little. RPBE has no dispersion, so it binds large fragments too weakly, to the slab and to each other. A star marks what is adsorbed. Energies are electronic, with no zero-point energy unless they say so. PET-MAD ran with D3 dispersion. The slab is Mo99, with its lowest 45 atoms held, in a cell of 1.67 nm² by 27.5 Å, with a dipole correction. Its k-mesh is 2×2 shifted for structures and 2×2 shifted for energies, which are extrapolated from a Gaussian smearing of 0.2 eV. Each energy had a search for lower electronic states. rev-vdW-DF2's also tested for a magnet, and the other methods have spin only where it found one. In a bond or a structure the slab's atoms are marked (s) and the layer's (l), and z is from the slab's highest atom under the layer alone. Atoms count as bonded within 1.22 times the sum of their covalent radii plus 0.1 Å, and hollows of different stacking aren't told apart. Wavenumbers are with the slab held still, so by the reduced mass the stretch of a bond to one of its atoms is too low, by up to about half where that atom is much the lighter. The layer is held still too, so the stretch of a heavy atom's bond to one of its light atoms can be several times too low. The layer's copies are spectators, and whatever the equation names is added to them. Every structure has that same count, which stay whole on the slab but are arranged anew, and its energy is taken against the layer alone, as its own search arranged it, which needn't be the lowest way. What is added can squeeze the spectators into the rest of a small cell, which can cost more than on a wide face at this coverage. Only a metal atom that is added, bare or in a complex, may bond to spectators, and not if one of its ligands is their like. Any other bond to one counts as another species, and so as another step. Whether such a layer would form, or last at a process's temperature, isn't tested here.", "the_layer_alone_in_rev-vdW-DF2": {"copies_by_their_bonds": {"N to 3 Mo": 4, "N to 2 Mo": 1}}, "known_errors": ["Against 9 binding energies of H, O and small molecules on Ru, Rh and Ir, derived from measurements, the mean absolute error was 0.33 eV (29% of the mean size) in rev-vdW-DF2, 0.49 (43%) in r²SCAN+rVV10, 0.33 (29%) in optB88-vdW and 0.29 (25%) in RPBE. In rev-vdW-DF2, all of them were too strong. RPBE's error is mostly that of NH₃ and two alkanes, which it binds too weakly or not at all. In rev-vdW-DF2, 7 differences between them of over 0.2 eV (0.61 on average) were 25% off, and 100% had the right sign. So rev-vdW-DF2 missed our pass mark (0.2 eV and 25%, with differences under 50% off and 85% right in sign). Trends between faces are barely tested. No measured case had a halogen, a precursor or a large ligand, or was on Mo or a compound.", "That check is of clean faces. Among spectators only two values were checked, water's binding among O on Ru and CO's barrier to burning among O on Rh (with 0.44 of a layer, against the measured 0.5), and the mean absolute error was 0.18 eV (20% of the mean size) in rev-vdW-DF2, 0.33 (37%) in r²SCAN+rVV10, 0.18 (21%) in optB88-vdW and 0.27 (30%) in RPBE. These are too few for a pass.", "A lower arrangement may exist. A fragment that is no step's reactant has seldom had such a start.", "Of 161 random states and tops on covered faces, a search twice as long from another seed found one lower by over 0.1 eV for 29 (18%), by 1.12 eV at most, and only a higher one for 25. It found one for 1 of the 2 that had none.", "In 14 random cases with no spin in the narrower cells, VASP's r²SCAN+rVV10 gave the saddles' heights over their two ends within 0.008 eV of this program's on average (1.0% of their mean size), and 0.04 eV at worst."], "search": "The learned potential PET-MAD relaxed 65 starts, and then 32 changes to the lowest. Some were set aside, as it broke up (2 starts). Another learned potential relaxed the lowest again. DFT relaxed 4 of the proposed structures.", "reaction": "CH4(g) + H2O(g) → CH3O* + 1.5 H2(g)", "its_energy_eV": {"covered": {"rev-vdW-DF2": -0.64, "r²SCAN+rVV10": -0.73, "optB88-vdW": -0.76, "RPBE": 0.44, "range": "1.20 eV, 187% of their mean size (0.12 eV without RPBE)", "signs": "differ, but only by RPBE's"}, "clean": {"rev-vdW-DF2": -0.82, "r²SCAN+rVV10": -0.89, "optB88-vdW": -0.92, "RPBE": -0.17}}, "rise_from_the_clean_face_eV": {"rev-vdW-DF2": 0.19, "r²SCAN+rVV10": 0.16, "optB88-vdW": 0.16, "RPBE": 0.61, "range": "0.45 eV, 161% of their mean size (0.03 eV without RPBE)", "signs": "agree"}, "in_rev-vdW-DF2": {"bonded": "O to 2 Mo", "bonded_on_the_clean_face": "O to 2 Mo", "bonds_to_the_slab_Å": {"O5–Mo(s)": [2.08, 2.11]}, "own_bonds_Å": {"C1–H2": 1.1, "C1–H3": 1.1, "C1–H4": 1.1, "C1–O5": 1.42}, "bader_charge_e": -0.62, "bader_charges_e": {"C1": 0.48, "H2": 0.01, "H3": 0.02, "H4": 0.0, "O5": -1.13}, "work_function_eV": {"the_layer_alone": 3.45, "with_it": 3.37}, "wavenumbers_cm-1": "99 150 173 209 324 378 1011 1137 1142 1409 1425 1431 2889 2958 2975", "to_the_nearest_spectators_Å": ["H3–H(l) 2.02", "O5–H(l) 2.36", "H2–H(l) 2.48"], "structure_Å": "C1 0.00 0.00 2.45; H2 -0.79 -0.45 3.08; H3 -0.41 0.85 1.89; H4 0.82 0.36 3.10; O5 0.50 -0.98 1.54; Mo(s) 1.85 -0.61 -0.04; Mo(s) -0.50 -1.87 -0.05; H(l) -1.05 2.54 2.81; H(l) 2.10 -1.70 3.12; H(l) -2.90 0.84 3.27"}, "notes": ["Some of the clean face's values are from a cell of another width."], "run_times": ["a search for a fragment's layers with the learned potential PET-MAD (225 atoms): 6,111 s on 16 vCPUs (AMD EPYC).", "anneals by molecular dynamics, and relaxations with a learned potential, and not DFT (169 atoms): 160 s on one shared H100.", "relaxations with a learned potential, and not DFT, 2 runs (169 to 174 atoms): 2 s each on one shared H100.", "rev-vdW-DF2 relaxation of a slab in our DFT code, 9 runs (169 to 174 atoms): 235 to 576 s each on 16 vCPUs (AMD EPYC).", "rev-vdW-DF2 single point on a slab in our DFT code, with a search for lower electronic states, 3 runs (169 to 174 atoms): 89 to 2,442 s each on 16 vCPUs (AMD EPYC, Intel Xeon).", "a search for a fragment's poses with the learned potential PET-MAD (104 atoms): 138 s on 16 vCPUs (Intel Xeon).", "a search for a fragment's poses among spectators with the learned potential PET-MAD (174 atoms): 1,370 s on 16 vCPUs (Intel Xeon).", "r²SCAN+rVV10 single point on a slab in our DFT code, with a search for lower electronic states, 2 runs (169 to 174 atoms): 320 to 481 s each on 16 vCPUs (AMD EPYC, Intel Xeon).", "optB88-vdW single point on a slab in our DFT code, with a search for lower electronic states, 2 runs (169 to 174 atoms): 88 to 103 s each on 16 vCPUs (AMD EPYC).", "RPBE single point on a slab in our DFT code, with a search for lower electronic states, 2 runs (169 to 174 atoms): 66 to 87 s each on 16 vCPUs (AMD EPYC, Intel Xeon).", "rev-vdW-DF2 force constants of an adsorbate by finite differences in our DFT code (174 atoms): 2,099 s on 16 vCPUs (Intel Xeon)."]}